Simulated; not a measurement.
{"material": "CaGe2", "space_group": "R-3m (166)", "method": "Plane-wave PAW DFT in our DFT code, on a perfect, fully ordered crystal, which may really be disordered, or stable only at another pressure or temperature. The main method, r²SCAN, relaxed it at 0 K within its space group, and searched its primitive cell for a lower electronic or magnetic state. Its Fermi surface is in r²SCAN, PBEsol, LAK (the meta-GGA of Lebeda, Aschebrock and Kümmel), HSE06 and r²SCAN with spin–orbit coupling, all from that structure and any moments, with no further search. Spin–orbit coupling is left out unless it's named. The interpolated bands were cut into sheets at a row of energies, for a thermal mean at 295 K, and Chambers's formula was summed over the electrons' semiclassical orbits on them, without magnetic breakdown. Except in any section on phonons, the scattering isn't calculated. Every state is assumed to have either the same mean free path λ or the same relaxation time, whose size then cancels from the weak-field Hall coefficient.", "definitions": "The Hall tensor R is that of E = (R B) × J, and is negative for electrons. Its mean is a third of its trace. The Hall density is 1/|eR|, from that mean, and counts the carriers only for a single round pocket. ρλ is the resistivity times an equal path, and its mean is that of the mean conductivity. The Hall mobility is the size of the mean R over the mean resistivity, so in an anisotropic metal it mixes directions. It's left out where the anisotropy is extreme, or puts it above the mobility for every choice of axes. The ballistic conductance is per area of the named plane. x lies along a, y in the plane of a and b, and z at right angles to both.", "tests": "Our tests, as shares of a Hall tensor's largest component (or of 0.5e-10 m³/C, if that is more), for assumed scattering: in the main method, finer meshes and sheets moved about 4,000 metals' tensors at 0 K by a median 0.3%, about one in 100 by over 10%, and the worst by 56%. Our own sum over the triangles stands in for the orbits where the usual sheets failed, where ρλ differs over tenfold between directions, or where the tensors at 0 and 295 K lie very far apart. In PBEsol, VASP with BoltzTraP2 repeated 131 cells of up to 8 atoms within a median 2.5% for equal paths and 5% for equal times, though a tenth were over about 20% off, and the worst 73%. The finer settings moved the mean transverse magnetoresistance at 100 T nm by a median 0.3% of itself and up to 20%, where it's over 0.001%. HSE06's k-mesh is twice as coarse as the others', and neither it nor the phonons' meshes were tested.", "lab_check": "Our Hall coefficients missed their lab check, which was fixed beforehand for equal paths. In 15 nonmagnetic compounds at room temperature, two of them silicides and none an aluminide, the main method's differed from the measured ones by a median 59%, with one sign wrong, and 5 of 14 elements' signs were wrong too. For equal times the compounds' differed by 57%, with no sign wrong. With the phonons' own scattering they differed by 39%, with no sign wrong, in the 14 that gave a value. Most of the measurements are of films or were read off figures, and three doubtful ones were left out. Other studies of three of our worst misses, which we looked for only afterwards, differ from those used by up to tenfold and lie nearer to ours, so these figures may overstate our errors up to twofold.", "series": ["The Ca–Ge system: Hall coefficients"], "doubts": ["Some of these results are doubtful; see the notes after them."], "with_the_phonons'_scattering": "Its phonons weren't calculated, so its stability is unchecked too.", "Hall_coefficient_at_295_K_for_assumed_scattering_1e-10_m3_C": {"r²SCAN": {"equal_mean_free_paths": {"field along a": -57.9, "field along c": -60.7, "mean": -58.8}, "equal_relaxation_times": {"field along a": 60.9, "field along c": 16.3, "mean": 46.0}}, "PBEsol": {"equal_mean_free_paths": {"field along a": -26.2, "field along c": -37.4, "mean": -29.9}, "equal_relaxation_times": {"field along a": 21.7, "field along c": -15.4, "mean": 9.32}}, "LAK": {"equal_mean_free_paths": {"field along a": -63.1, "field along c": -74.3, "mean": -66.8}, "equal_relaxation_times": {"field along a": 118.0, "field along c": 52.5, "mean": 96.4}}, "HSE06": {"equal_mean_free_paths": {"field along a": -63.2, "field along c": -79.9, "mean": -68.8}, "equal_relaxation_times": {"field along a": 49.9, "field along c": 6.92, "mean": 35.6}}, "r²SCAN with spin–orbit coupling": {"equal_mean_free_paths": {"field along a": -58.0, "field along c": -60.7, "mean": -58.9}, "equal_relaxation_times": {"field along a": 60.7, "field along c": 16.4, "mean": 45.9}}}, "its_mean_for_equal_paths": {"sign": "All 5 methods with a value have it negative, though they share that assumption.", "range_across_methods_1e-10_m3_C": 38.9, "as_percent_of_their_mean_size": 69.0, "equal_times_give_the_opposite_sign_in": ["r²SCAN", "PBEsol", "LAK", "HSE06", "r²SCAN with spin–orbit coupling"]}, "by_band_in_r²SCAN_for_equal_paths": {"about": "The bands near the Fermi level, upwards in energy, but for those with next to no part. Two that a screw axis sticks together on a face of the zone count as one.", "bands": [{"percent_of_the_conductivity": 34.5, "part_of_the_mean_Hall_coefficient_1e-10_m3_C": 30.2}, {"percent_of_the_conductivity": 65.4, "part_of_the_mean_Hall_coefficient_1e-10_m3_C": -88.8}, {"percent_of_the_conductivity": 0.1, "part_of_the_mean_Hall_coefficient_1e-10_m3_C": -0.204}]}, "magnetoresistance": {"about": "The rise of the resistivity in a field, in % and to no finer than 0.001, for equal paths. It depends only on the field times the path. A mean is over fields and currents along x, y and z. These values have no lab check.", "transverse_mean": {"r²SCAN": {"100 T nm": 2.5, "1000 T nm": 110.0}, "PBEsol": {"100 T nm": 2.0, "1000 T nm": 88.0}, "LAK": {"100 T nm": 2.8, "1000 T nm": 120.0}, "HSE06": {"100 T nm": 2.5, "1000 T nm": 120.0}, "r²SCAN with spin–orbit coupling": {"100 T nm": 2.5, "1000 T nm": 110.0}}, "longitudinal_mean": {"r²SCAN": {"100 T nm": 0.82, "1000 T nm": 19.0}, "PBEsol": {"100 T nm": 0.7, "1000 T nm": 18.0}, "LAK": {"100 T nm": 0.82, "1000 T nm": 18.0}, "HSE06": {"100 T nm": 0.72, "1000 T nm": 15.0}, "r²SCAN with spin–orbit coupling": {"100 T nm": 0.82, "1000 T nm": 19.0}}, "in_r²SCAN_at_100_T_nm": {"field along x": {"current along x": 0.86, "current along y": 2.8, "current along z": 2.0}, "field along y": {"current along x": 2.8, "current along y": 0.94, "current along z": 2.0}, "field along z": {"current along x": 2.8, "current along y": 2.8, "current along z": 0.65}}}, "Fermi_surface": {"r²SCAN": {"rho_lambda_1e-16_ohm_m2": {"along a": 93.8, "along c": 140.0, "mean": 105.0}, "mean_speed_1e5_m_s": 4.62, "ballistic_conductance_1e15_S_m2": {"(0001)": 0.0568, "(10-10)": 0.0756, "(11-20)": 0.0757, "(10-11)": 0.076}}, "PBEsol": {"rho_lambda_1e-16_ohm_m2": {"along a": 60.4, "along c": 91.1, "mean": 68.1}, "mean_speed_1e5_m_s": 4.89, "ballistic_conductance_1e15_S_m2": {"(0001)": 0.0881, "(10-10)": 0.118, "(11-20)": 0.117, "(10-11)": 0.118}}, "LAK": {"rho_lambda_1e-16_ohm_m2": {"along a": 121.0, "along c": 197.0, "mean": 139.0}, "mean_speed_1e5_m_s": 4.62, "ballistic_conductance_1e15_S_m2": {"(0001)": 0.0403, "(10-10)": 0.0571, "(11-20)": 0.0578, "(10-11)": 0.0576}}, "HSE06": {"rho_lambda_1e-16_ohm_m2": {"along a": 98.7, "along c": 126.0, "mean": 106.0}, "mean_speed_1e5_m_s": 5.24, "ballistic_conductance_1e15_S_m2": {"(0001)": 0.0608, "(10-10)": 0.0731, "(11-20)": 0.0725, "(10-11)": 0.0734}}, "r²SCAN with spin–orbit coupling": {"rho_lambda_1e-16_ohm_m2": {"along a": 93.8, "along c": 140.0, "mean": 105.0}, "mean_speed_1e5_m_s": 4.6, "ballistic_conductance_1e15_S_m2": {"(0001)": 0.0567, "(10-10)": 0.0755, "(11-20)": 0.0756, "(10-11)": 0.0759}}}, "at_0_K": {"Hall_coefficient_1e-10_m3_C": {"r²SCAN": {"equal_mean_free_paths": {"field along a": -63.8, "field along c": -55.9, "mean": -61.2}, "equal_relaxation_times": {"field along a": 56.6, "field along c": 14.9, "mean": 42.7}}, "PBEsol": {"equal_mean_free_paths": {"field along a": -27.1, "field along c": -35.0, "mean": -29.8}, "equal_relaxation_times": {"field along a": 19.5, "field along c": -16.7, "mean": 7.42}}, "LAK": {"equal_mean_free_paths": {"field along a": -89.1, "field along c": -72.5, "mean": -83.6}, "equal_relaxation_times": {"field along a": 119.0, "field along c": 52.1, "mean": 96.9}}, "HSE06": {"equal_mean_free_paths": {"field along a": -70.2, "field along c": -86.9, "mean": -75.8}, "equal_relaxation_times": {"field along a": 44.2, "field along c": 2.1, "mean": 30.2}}, "r²SCAN with spin–orbit coupling": {"equal_mean_free_paths": {"field along a": -64.0, "field along c": -55.9, "mean": -61.3}, "equal_relaxation_times": {"field along a": 56.4, "field along c": 14.9, "mean": 42.6}}}, "largest_change_of_a_component_with_finer_meshes_and_sheets_in_r²SCAN": {"equal_mean_free_paths": {"1e-10_m3_C": 0.12, "percent_of_the_largest_component": 0.2}, "equal_relaxation_times": {"1e-10_m3_C": 0.1, "percent_of_the_largest_component": 0.2}}}, "copper_calculated_likewise": {"Hall_coefficient_at_295_K_1e-10_m3_C": {"with_the_phonons'_scattering": {"r²SCAN": -0.399, "PBEsol": -0.389, "RPBE": -0.477}, "equal_mean_free_paths": {"r²SCAN": -0.357, "PBEsol": -0.358, "LAK": -0.35, "HSE06": -0.375}, "equal_relaxation_times": {"r²SCAN": -0.452, "PBEsol": -0.453, "LAK": -0.444, "HSE06": -0.472}}, "transverse_magnetoresistance_at_100_T_nm_percent": {"r²SCAN": 0.027, "PBEsol": 0.027, "LAK": 0.027, "HSE06": 0.028}}, "structure_in_r²SCAN": {"conventional_cell": {"lengths_A": [3.9995, 3.9995, 30.4028], "angles_deg": [90.0, 90.0, 120.0]}, "primitive_vectors_A": [[1.9997, 1.1546, 10.1343], [-1.9997, 1.1546, 10.1343], [0.0, -2.3091, 10.1343]], "fractional_sites": [["Ca", 0.0808, 0.0808, 0.0808], ["Ca", 0.9192, 0.9192, 0.9192], ["Ge", 0.1847, 0.1847, 0.1847], ["Ge", 0.8153, 0.8153, 0.8153], ["Ge", 0.3502, 0.3502, 0.3502], ["Ge", 0.6498, 0.6498, 0.6498]]}, "notes_on_the_results": {"doubts": ["The mean Hall coefficient's sign depends on the scattering: r²SCAN's for equal paths is the opposite of that for equal times, and so may be wrong."]}, "run_times": ["r²SCAN relaxation of the crystal, with a search for lower electronic states, in our DFT code (6 atoms): 122 s on 32 vCPUs (AMD EPYC).", "r²SCAN Fermi sheets at 295 K, with their orbits in a magnetic field, in our DFT code (6 atoms): 46 s on 16 vCPUs (AMD EPYC).", "r²SCAN Fermi sheets at 0 K, with their orbits in a magnetic field, in our DFT code, 2 runs (6 atoms): 33 to 168 s each on 16 vCPUs (Intel Xeon).", "PBEsol Fermi sheets at 295 K, with their orbits in a magnetic field, in our DFT code (6 atoms): 79 s on 16 vCPUs (Intel Xeon).", "PBEsol Fermi sheets at 0 K, with their orbits in a magnetic field, in our DFT code (6 atoms): 48 s on 16 vCPUs (Intel Xeon).", "LAK Fermi sheets at 295 K, with their orbits in a magnetic field, in our DFT code (6 atoms): 68 s on 16 vCPUs (Intel Xeon).", "LAK Fermi sheets at 0 K, with their orbits in a magnetic field, in our DFT code (6 atoms): 54 s on 16 vCPUs (Intel Xeon).", "HSE06 Fermi sheets at 295 K, with their orbits in a magnetic field, in our DFT code (6 atoms): 81 s on 16 vCPUs (AMD EPYC).", "HSE06 Fermi sheets at 0 K, with their orbits in a magnetic field, in our DFT code (6 atoms): 69 s on 16 vCPUs (Intel Xeon).", "r²SCAN with spin–orbit coupling Fermi sheets at 295 K, with their orbits in a magnetic field, in our DFT code (6 atoms): 94 s on 16 vCPUs (AMD EPYC).", "r²SCAN with spin–orbit coupling Fermi sheets at 0 K, with their orbits in a magnetic field, in our DFT code (6 atoms): 81 s on 16 vCPUs (AMD EPYC)."]}